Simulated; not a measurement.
{"fragment": "Si3H8", "formula": "Si3H8", "covered_by": "Cl*, 10 in the cell, or 8.7 a nm²", "face": "NiSi₂(111)", "about": "Part of a network of reactions for the thermal atomic layer deposition of NiSi2 on itself. The slab was cut from the crystal at rev-vdW-DF2's lattice (a = 5.437 Å), and is 10.9 Å thick, with its lowest 50% of atoms held and Si outermost. In rev-vdW-DF2 it had the lowest surface energy of 18 endings of 9 low-index faces that aren't polar, each in its smallest cell, at chemical potentials midway between those of the film's equilibria with its two neighbouring solids. In rev-vdW-DF2's tests of this slab with Cl, CO and an adatom, a finer k-mesh than the energies' moved an energy of adsorption by up to 0.02 eV (2.5%), a wider cell (where the site was the same) by 0.009 eV (1.1%), and more held layers by 0.01 eV (1.2%), where the percentages are of those energies' mean size.", "method": "Plane-wave PAW DFT in our DFT code. rev-vdW-DF2 made the structures and vibrations, from starts that learned potentials proposed, and r²SCAN+rVV10, optB88-vdW and RPBE are single points on those structures. optB88-vdW is close kin to rev-vdW-DF2, so their agreement shows little. RPBE has no dispersion, so it binds large fragments too weakly, to the slab and to each other. A star marks what is adsorbed. Energies are electronic, with no zero-point energy unless they say so. PET-MAD ran with D3 dispersion. The slab is Ni36Si72, with its lowest 54 atoms held, in a cell of 1.15 nm² by 30 Å, with a dipole correction. Its k-mesh is 2×2 shifted for structures and 3×3 shifted for energies, which are extrapolated from a Gaussian smearing of 0.2 eV. Each energy had a search for lower electronic states. rev-vdW-DF2's also tested for a magnet, and the other methods have spin only where it found one. In a bond or a structure the slab's atoms are marked (s) and the layer's (l), and z is from the slab's highest atom under the layer alone. Atoms count as bonded within 1.22 times the sum of their covalent radii plus 0.1 Å, and hollows of different stacking aren't told apart. Wavenumbers are with the slab held still, so by the reduced mass the stretch of a bond to one of its atoms is too low, by up to about half where that atom is much the lighter. The layer is held still too, so the stretch of a heavy atom's bond to one of its light atoms can be several times too low. The layer's copies are spectators, and whatever the equation names is added to them. Every structure has that same count, which stay whole on the slab but are arranged anew, and its energy is taken against the layer alone, as its own search arranged it, which needn't be the lowest way. What is added can squeeze the spectators into the rest of a small cell, which can cost more than on a wide face at this coverage. Only a metal atom that is added, bare or in a complex, may bond to spectators, and not if one of its ligands is their like. Any other bond to one counts as another species, and so as another step. Whether such a layer would form, or last at a process's temperature, isn't tested here.", "the_layer_alone_in_rev-vdW-DF2": {"copies_by_their_bonds": {"Cl to 1 Si": 9, "Cl to 1 Ni and 1 Si": 1}, "it_rebuilds_the_face": "It moves atoms of the slab by up to about 1.0 Å."}, "known_errors": ["Against 9 binding energies of H, O and small molecules on Ru, Rh and Ir, derived from measurements, the mean absolute error was 0.33 eV (29% of the mean size) in rev-vdW-DF2, 0.49 (43%) in r²SCAN+rVV10, 0.33 (29%) in optB88-vdW and 0.29 (25%) in RPBE. In rev-vdW-DF2, all of them were too strong. RPBE's error is mostly that of NH₃ and two alkanes, which it binds too weakly or not at all. In rev-vdW-DF2, 7 differences between them of over 0.2 eV (0.61 on average) were 25% off, and 100% had the right sign. So rev-vdW-DF2 missed our pass mark (0.2 eV and 25%, with differences under 50% off and 85% right in sign). Trends between faces are barely tested. No measured case had a halogen, a precursor or a large ligand, or was on Mo or a compound.", "That check is of clean faces. Among spectators only two values were checked, water's binding among O on Ru and CO's barrier to burning among O on Rh (with 0.44 of a layer, against the measured 0.5), and the mean absolute error was 0.18 eV (20% of the mean size) in rev-vdW-DF2, 0.33 (37%) in r²SCAN+rVV10, 0.18 (21%) in optB88-vdW and 0.27 (30%) in RPBE. These are too few for a pass.", "A lower arrangement may exist. A fragment that is no step's reactant has seldom had such a start.", "Of 161 random states and tops on covered faces, a search twice as long from another seed found one lower by over 0.1 eV for 29 (18%), by 1.12 eV at most, and only a higher one for 25. It found one for 1 of the 2 that had none.", "In 14 random cases with no spin in the narrower cells, VASP's r²SCAN+rVV10 gave the saddles' heights over their two ends within 0.008 eV of this program's on average (1.0% of their mean size), and 0.04 eV at worst."], "search": "The learned potential PET-MAD relaxed 112 starts, and then 64 changes to the lowest. The starts brought the free molecule down onto the layer or into a hole in it, or took its poses from the clean face, so a lower form may lie behind a barrier. Some were set aside, as one of the slab's atoms left its site (1 start). Another learned potential relaxed the lowest again. DFT relaxed 4 of the proposed structures.", "reaction": "Si3H8(g) → Si3H8*", "its_energy_eV": {"covered": {"rev-vdW-DF2": -0.37, "r²SCAN+rVV10": -0.37, "optB88-vdW": -0.52, "RPBE": 0.22, "range": "0.74 eV, 200% of their mean size (0.15 eV without RPBE)", "signs": "differ, but only by RPBE's"}, "clean": {"rev-vdW-DF2": -0.53, "r²SCAN+rVV10": -0.51, "optB88-vdW": -0.64, "RPBE": 0.29}}, "rise_from_the_clean_face_eV": {"rev-vdW-DF2": 0.16, "r²SCAN+rVV10": 0.14, "optB88-vdW": 0.12, "RPBE": -0.08, "range": "0.24 eV, 192% of their mean size (0.04 eV without RPBE)", "signs": "differ, but only by RPBE's"}, "in_rev-vdW-DF2": {"bonded": "it lies clear of the slab", "bonded_on_the_clean_face": "no bond to the slab", "bonds_to_the_slab_Å": "none, and the nearest contact is 4.32 Å", "own_bonds_Å": {"Si1–H2": 1.5, "Si1–H3": 1.49, "Si1–H4": 1.49, "Si1–Si5": 2.35, "Si5–H6": 1.5, "Si5–H7": 1.5, "Si5–Si8": 2.35, "Si8–H9": 1.5, "Si8–H10": 1.49, "Si8–H11": 1.49}, "bader_charge_e": 0.02, "bader_charges_e": {"Si1": 1.93, "Si5": 1.28, "Si8": 1.94}, "work_function_eV": {"the_layer_alone": 5.73, "with_it": 5.75}, "wavenumbers_cm-1": "25 29 35 47 54 70 100 130 142 311 376 404 416 447 547 572 678 684 839 855 896 910 914 918 922 2128 2138 2142 2143 2151 2153 2157 2163", "to_the_nearest_spectators_Å": ["H10–Cl(l) 3.08", "H4–Cl(l) 3.18", "H10–Cl(l) 3.19"], "structure_Å": "Si1 0.00 0.00 4.77; H2 -1.32 -0.62 4.45; H3 0.42 -0.46 6.13; H4 1.01 -0.48 3.78; Si5 -0.11 2.35 4.75; H6 -0.79 2.83 3.51; H7 -0.91 2.81 5.93; Si8 2.06 3.22 4.87; H9 2.75 2.69 6.09; H10 2.84 2.80 3.67; H11 2.06 4.72 4.94; Cl(l) 4.61 4.04 1.47; Cl(l) 0.79 -2.57 1.39; Cl(l) 2.88 0.55 1.41"}, "notes_on_the_results": {"doubts": ["Si3H8*, with the layer, moves an atom of the slab by about 1.03 Å, so it doesn't simply lie on the face as that was cut."]}, "run_times": ["a search for a fragment's layers with the learned potential PET-MAD (126 atoms): 3,204 s on 16 vCPUs (AMD EPYC).", "anneals by molecular dynamics, and relaxations with a learned potential, and not DFT (118 atoms): 46 s on one shared H100.", "relaxations with a learned potential, and not DFT, 2 runs (118 to 129 atoms): 1 to 2 s each on one shared H100.", "rev-vdW-DF2 relaxation of a slab in our DFT code, 6 runs (118 to 129 atoms): 81 to 369 s each on 16 vCPUs (AMD EPYC, Intel Xeon).", "rev-vdW-DF2 single point on a slab in our DFT code, with a search for lower electronic states, 4 runs (118 to 129 atoms): 28 to 426 s each on 16 vCPUs (AMD EPYC).", "a search for a fragment's poses with the learned potential PET-MAD (119 atoms): 942 s on 16 vCPUs (AMD EPYC).", "a search for a fragment's poses among spectators with the learned potential PET-MAD (129 atoms): 931 s on 16 vCPUs (AMD EPYC).", "r²SCAN+rVV10 single point on a slab in our DFT code, with a search for lower electronic states, 2 runs (118 to 129 atoms): 210 to 213 s each on 16 vCPUs (AMD EPYC).", "optB88-vdW single point on a slab in our DFT code, with a search for lower electronic states, 2 runs (118 to 129 atoms): 77 to 100 s each on 16 vCPUs (AMD EPYC, Intel Xeon).", "RPBE single point on a slab in our DFT code, with a search for lower electronic states, 2 runs (118 to 129 atoms): 59 to 67 s each on 16 vCPUs (AMD EPYC, Intel Xeon).", "rev-vdW-DF2 force constants of an adsorbate by finite differences in our DFT code, 2 runs (129 atoms): 569 to 1,546 s each on 16 vCPUs (AMD EPYC, Intel Xeon)."]}